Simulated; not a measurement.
{"formula": "La5Si3", "space_group": "I4/mcm", "property": "formation and cohesive energy", "units": {"formation energy": "eV per atom", "cohesive energy": "eV per atom"}, "notes": ["The measured volume is a single paper's, mostly at room temperature, and other papers' can differ from it by 1 or 2%.", "These energies are for 0 K, without zero-point motion, and without spin–orbit coupling unless their method names it.", "The starting structure is a measured one from the Crystallography Open Database, with 16 atoms in the primitive cell.", "Each ground state has the lowest of a few collinear magnetic orders, which needn't be the real crystal's.", "A method without structure_from relaxed the crystal itself. Its time sums all of its runs on this crystal, with any search of magnetic orders. A method with structure_from starts from that ground state, whose runs its time leaves out, and so does one with relaxed_again_from, which then relaxes the crystal by its own method. Runs on elements and free atoms, which many crystals share, are mostly left out too. Machines differ, so like runs' times can differ severalfold. K-points are counted before symmetry."], "calculated": {"learned potentials": [{"method": "MACE-MPA-0 (a learned potential that was trained on PBE), at its own relaxed structure and not DFT's", "program": "UPET 0.3.1; MACE 0.3.16; ASE 3.30", "values": {"formation energy": -0.617}, "vCPU_hours": 0.5, "longest_run": "The learned potentials MACE-MPA-0, PET-MAD, PET-OMat and PET-OMATPES, relaxation in each (36 atoms): 87 s on 4 vCPUs (AMD EPYC)", "time_is_shared_with": ["PET-OMATPES", "PET-OMat"]}, {"method": "PET-OMat (a learned potential that was trained on PBE), at its own relaxed structure and not DFT's", "program": "UPET 0.3.1; MACE 0.3.16; ASE 3.30", "values": {"formation energy": -0.599}, "vCPU_hours": 0.5, "longest_run": "The learned potentials MACE-MPA-0, PET-MAD, PET-OMat and PET-OMATPES, relaxation in each (36 atoms): 87 s on 4 vCPUs (AMD EPYC)", "time_is_shared_with": ["PET-OMATPES", "MACE-MPA-0"]}, {"method": "PET-OMATPES (a learned potential that was trained on r²SCAN), at its own relaxed structure and not DFT's", "program": "UPET 0.3.1; MACE 0.3.16; ASE 3.30", "values": {"formation energy": -0.683}, "vCPU_hours": 0.5, "longest_run": "The learned potentials MACE-MPA-0, PET-MAD, PET-OMat and PET-OMATPES, relaxation in each (36 atoms): 87 s on 4 vCPUs (AMD EPYC)", "time_is_shared_with": ["PET-OMat", "MACE-MPA-0"]}], "the local density approximation": [{"method": "LDA", "program": "our DFT code", "notes": ["Its PAW files were made for PBE, and in tests two programs' LDA formation energies typically differed by 0.01 eV per atom, and by 0.02 in oxides."], "values": {"formation energy": -0.623}, "volume_above_measured_percent": -7.7, "magnetic_order": "none", "vCPU_hours": 0.4, "longest_run": "Our DFT code, LDA single point (16 atoms, 245 k-points): 24 s on 4 vCPUs (AMD EPYC)"}], "GGAs": [{"method": "AM05", "program": "VASP 6.6.1", "values": {"formation energy": -0.638}, "volume_above_measured_percent": -5.1, "magnetic_order": "none"}, {"method": "BLYP", "program": "our DFT code", "values": {"formation energy": -0.521}, "volume_above_measured_percent": 6.5, "magnetic_order": "none", "vCPU_hours": 0.83, "longest_run": "Our DFT code, BLYP single point (16 atoms, 75 k-points, spin-polarised, light settings): 70 s on 4 vCPUs (Intel Xeon)"}, {"method": "PBE", "program": "VASP 6.6.1", "values": {"formation energy": -0.603}, "volume_above_measured_percent": -0.4, "magnetic_order": "none"}, {"method": "PBE", "program": "our DFT code", "values": {"formation energy": -0.602}, "volume_above_measured_percent": -0.4, "magnetic_order": "none", "vCPU_hours": 0.65, "longest_run": "Our DFT code, PBE single point (16 atoms, 3×3×3 k-mesh, spin-polarised): 35 s on 4 vCPUs (Intel Xeon)"}, {"method": "PBEsol", "program": "our DFT code", "values": {"formation energy": -0.633}, "volume_above_measured_percent": -5.2, "magnetic_order": "none", "vCPU_hours": 0.47, "longest_run": "Our DFT code, PBEsol single point (16 atoms, 75 k-points, spin-polarised, light settings): 53 s on 4 vCPUs (Intel Xeon)"}, {"method": "PBEsol", "program": "VASP 6.6.1", "values": {"formation energy": -0.635}, "volume_above_measured_percent": -5.2, "magnetic_order": "none"}, {"method": "revPBE", "program": "our DFT code", "values": {"formation energy": -0.594}, "volume_above_measured_percent": 1.9, "magnetic_order": "none", "vCPU_hours": 0.88, "longest_run": "Our DFT code, revPBE single point (16 atoms, 75 k-points, spin-polarised, light settings): 1.7 min on 4 vCPUs (Intel Xeon)"}, {"method": "RPBE", "program": "our DFT code", "values": {"formation energy": -0.59}, "volume_above_measured_percent": 2.8, "magnetic_order": "ferromagnetic, undecided", "vCPU_hours": 2.3, "longest_run": "Our DFT code, RPBE single point (32 atoms, 64 k-points, spin-polarised, light settings): 2.4 min on 16 vCPUs (AMD EPYC)"}], "GGAs with dispersion forces": [{"method": "BEEF-vdW", "program": "VASP 6.6.1", "values": {"formation energy": -0.592}, "volume_above_measured_percent": -0.2, "magnetic_order": "none"}, {"method": "optB86b-vdW", "program": "VASP 6.6.1", "values": {"formation energy": -0.628}, "volume_above_measured_percent": -3.0, "magnetic_order": "none"}, {"method": "optB88-vdW", "program": "VASP 6.6.1", "values": {"formation energy": -0.604}, "volume_above_measured_percent": -0.9, "magnetic_order": "none"}, {"method": "PBE+D3", "program": "our DFT code", "values": {"formation energy": -0.64}, "volume_above_measured_percent": -5.0, "magnetic_order": "none", "vCPU_hours": 0.76, "longest_run": "Our DFT code, PBE+D3 single point (16 atoms, 75 k-points, spin-polarised, light settings): 77 s on 4 vCPUs (Intel Xeon)"}, {"method": "rev-vdW-DF2", "program": "VASP 6.6.1", "values": {"formation energy": -0.62}, "volume_above_measured_percent": -2.8, "magnetic_order": "none"}, {"method": "revPBE+D3", "program": "our DFT code", "values": {"formation energy": -0.655}, "volume_above_measured_percent": -6.4, "magnetic_order": "none", "vCPU_hours": 0.47, "longest_run": "Our DFT code, revPBE+D3 single point (16 atoms, 75 k-points, spin-polarised, light settings): 35 s on 4 vCPUs (AMD EPYC)"}, {"method": "rVV10", "program": "VASP 6.6.1", "values": {"formation energy": -0.538}, "volume_above_measured_percent": 1.5, "magnetic_order": "none"}, {"method": "vdW-DF-cx", "program": "VASP 6.6.1", "values": {"formation energy": -0.643}, "volume_above_measured_percent": -4.5, "magnetic_order": "none"}, {"method": "vdW-DF2", "program": "VASP 6.6.1", "values": {"formation energy": -0.482}, "volume_above_measured_percent": 8.5, "magnetic_order": "none"}, {"method": "vdW-DF3-opt2", "program": "VASP 6.6.1", "values": {"formation energy": -0.623}, "volume_above_measured_percent": -3.3, "magnetic_order": "none"}, {"method": "BEEF-vdW, with its ensemble's spread", "program": "VASP 6.6.1", "relaxed_again_from": "r²SCAN", "uncertainty_of_the_calculation": {"formation energy": 0.11}, "values": {"formation energy": -0.592}}], "meta-GGAs": [{"method": "LAK", "program": "VASP 6.6.1", "values": {"formation energy": -0.579}, "volume_above_measured_percent": 5.3, "magnetic_order": "ferromagnetic", "notes_on_the_results": {"notes": ["Its formation energy is from double hcp La (space group P6_3/mmc, antiferromagnetic in LAK, unlike the real metal) and Si (space group Fd-3m)."]}}, {"method": "MS2", "program": "VASP 6.6.1", "values": {"formation energy": -0.584}, "volume_above_measured_percent": -2.6, "magnetic_order": "none"}, {"method": "revTPSS", "program": "VASP 6.6.1", "notes": ["In our tests this functional took one or more elements, which it isn't run on, to energies that seem too low by over 0.1 eV per atom. A compound could do the same."], "values": {"formation energy": -0.675}, "volume_above_measured_percent": -3.1, "magnetic_order": "none"}, {"method": "r²SCAN", "program": "our DFT code", "values": {"formation energy": -0.677, "cohesive energy": 4.88}, "volume_above_measured_percent": 1.0, "magnetic_order": "ferromagnetic", "vCPU_hours": 4.6, "longest_run": "Our DFT code, r²SCAN single point (64 atoms, 50 k-points, spin-polarised): 8.3 min on 16 vCPUs (AMD EPYC)"}, {"method": "r²SCAN", "program": "VASP 6.6.1", "values": {"formation energy": -0.676, "cohesive energy": 4.89}, "volume_above_measured_percent": 1.0, "magnetic_order": "ferromagnetic"}, {"method": "r²SCAN+D3", "program": "our DFT code", "values": {"formation energy": -0.692}, "volume_above_measured_percent": -1.1, "magnetic_order": "ferromagnetic", "vCPU_hours": 3.2, "longest_run": "Our DFT code, r²SCAN+D3 single point (64 atoms, 32 k-points, spin-polarised, light settings): 2.9 min on 16 vCPUs (Intel Xeon)"}, {"method": "r²SCAN+D4", "program": "our DFT code", "values": {"formation energy": -0.685}, "volume_above_measured_percent": -0.1, "magnetic_order": "ferromagnetic", "vCPU_hours": 4.2, "longest_run": "Our DFT code, r²SCAN+D4 relaxation (32 atoms, 75 k-points, spin-polarised, 5 steps): 3.4 min on 16 vCPUs (AMD EPYC)"}, {"method": "r²SCAN+rVV10", "program": "our DFT code", "values": {"formation energy": -0.69, "cohesive energy": 5.14}, "volume_above_measured_percent": -0.5, "magnetic_order": "ferromagnetic", "vCPU_hours": 3.4, "longest_run": "Our DFT code, r²SCAN+rVV10 relaxation (32 atoms, 75 k-points, spin-polarised, 5 steps): 3.2 min on 16 vCPUs (AMD EPYC)"}, {"method": "SCAN", "program": "VASP 6.6.1", "values": {"formation energy": -0.654}, "volume_above_measured_percent": 0.2, "magnetic_order": "ferromagnetic"}], "hybrid functionals": [{"method": "B3LYP", "program": "our DFT code", "values": {"formation energy": -0.601}, "volume_above_measured_percent": 4.9, "magnetic_order": "ferromagnetic, too faint to trust", "vCPU_hours": 16, "longest_run": "Our DFT code, B3LYP relaxation (16 atoms, 16 k-points, spin-polarised, 6 steps): 13 min on 16 vCPUs (Intel Xeon)"}, {"method": "HSE06", "program": "our DFT code", "values": {"formation energy": -0.688}, "volume_above_measured_percent": 0.5, "magnetic_order": "ferromagnetic, undecided", "vCPU_hours": 16, "longest_run": "Our DFT code, HSE06 relaxation (32 atoms, 8 k-points, spin-polarised, 4 steps): 12 min on 32 vCPUs (AMD EPYC)"}, {"method": "HSE06", "program": "VASP 6.6.1", "values": {"formation energy": -0.683}, "volume_above_measured_percent": 0.6, "magnetic_order": "ferromagnetic"}, {"method": "HSE06+D3", "program": "our DFT code", "values": {"formation energy": -0.757}, "volume_above_measured_percent": -6.7, "magnetic_order": "ferrimagnetic, too faint to trust", "vCPU_hours": 13, "longest_run": "Our DFT code, HSE06+D3 relaxation (16 atoms, 16 k-points, spin-polarised, 6 steps): 13 min on 16 vCPUs (AMD EPYC)"}, {"method": "r²SCAN0", "program": "our DFT code", "values": {"formation energy": -0.751}, "volume_above_measured_percent": 1.2, "magnetic_order": "ferrimagnetic, undecided", "vCPU_hours": 27, "longest_run": "Our DFT code, r²SCAN0 relaxation (32 atoms, 8 k-points, spin-polarised, 5 steps): 23 min on 32 vCPUs (AMD EPYC)"}, {"method": "r²SCANh", "program": "our DFT code", "values": {"formation energy": -0.71}, "volume_above_measured_percent": 0.7, "magnetic_order": "ferromagnetic", "vCPU_hours": 15, "longest_run": "Our DFT code, r²SCANh single point (32 atoms, 8 k-points, spin-polarised): 16 min on 32 vCPUs (Intel Xeon)"}], "the RPA": [{"method": "RPA", "program": "VASP 6.6.1", "structure_from": "r²SCAN", "magnetic_order_of_its_ground_state": "ferromagnetic", "uncertainty_of_the_calculation": {"formation energy": 0.03}, "notes": ["The RPA's orbitals, r²SCAN's and not PBEsol's, were chosen here partly because they matched measured energies and volumes slightly better, in tests that may have included this crystal."], "values": {"formation energy": -0.61}}]}, "without_a_value": [{"methods": ["r²SCAN in ABINIT"], "why": "It gave no result. It was stopped before it finished."}, {"methods": ["r²SCAN-L in VASP"], "why": "Our set-up doesn't run it."}, {"methods": ["OFR2 in VASP"], "why": "Our set-up doesn't run it."}, {"methods": ["AFQMC on cohesion, on r²SCAN in our DFT code"], "why": "Our set-up doesn't run it: AFQMC isn't set up for La, for want of an atomic dataset with which its Hartree–Fock and RPA parts are known to be sound."}, {"methods": ["diffusion Monte Carlo on cohesion, on r²SCAN in our DFT code"], "why": "Our set-up doesn't run it: As it's set up here, diffusion Monte Carlo takes only an insulator without moments, and this crystal isn't one."}]}